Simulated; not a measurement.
{"material": "amorphous Ge₀.₉Zr₀.₁O₂ on monolayer WSe₂", "family": "amorphous insulators on monolayer channels", "design": {"channel": "WSe2", "host": "Ge", "guest": "Zr", "share": 0.1, "nitrogen": 0}, "what": "one periodic stack of amorphous Ge₀.₉Zr₀.₁O₂ and monolayer WSe₂, with two interfaces", "formula": "W12Zr4Ge40H8O92Se24", "method": "A stack is periodic, with one perfect trigonal prismatic sheet of 12 formula units between the two faces of a film of the insulator. The film was melted and quenched alone by the learned potential PET-MAD, with every mass set to 25 u, and four hydrogens on each face, which extra anions balance (two H₂O in an oxide). Restraints kept it within 21 Å, the anions apart, and each hydrogen on an anion near its face. That potential, with D3's dispersion, laid the sheet on the film and set the stack's height. Then r²SCAN+rVV10 relaxed its atoms for up to about eight steps at Γ, and r²SCAN at one other k-point lined up the sheet and the film's middle by the potentials at their atoms. The insulator's edges are medians over 6 cells of the glass alone, which PET-MAD quenched and r²SCAN relaxed. They are from PBE0 with 1/ε∞ of exact exchange, in one snapshot of PET-MAD's zero-point and 300 K vibrations. The sheet is cut from the 2H crystal, as r²SCAN+rVV10 relaxes that. Its edges are the free sheet's in HSE06, each moved as spin–orbit coupling moves r²SCAN's. The code is our DFT code, but for the crystal, the spin–orbit shifts and the glass's ε∞, which are VASP's.", "check_against_measurements": {"summary": "This method failed its check, against 20 barriers for holes by photoemission on MoS₂ and WS₂ of one or more layers. A change of insulator was 1.31 eV off (root mean square), where 0.5 was allowed and predicting no change gives 1.28. The values were 1.0 eV off, and the worst, one each of TiO₂ and ZnO, 2.5 eV. Three changes of channel on silica were 0.95 eV off, against 0.57. Six conduction edges by internal photoemission were from 0.4 eV too low to 1.4 eV too high. These figures are from before hydrogen was tethered to the anions in the melt. The channel's gap, which the barrier for electrons subtracts, is unchecked, as are the density, the permittivity and the bonds.", "properties": {}}, "caveats": ["The barriers rest on the dipoles of the film's faces, which the potential and the assumed amount of hydrogen set, and the standard errors leave that out. The potential feels no long-range field, and nothing keeps a film unpolarised. So a stack's barriers are for the film's middle, between faces whose own can differ by 2 eV. An insulator that is grown on a sheet may meet it quite differently, and its screening of the sheet's gap isn't included.", "A stack has a gap if r²SCAN gives it over 0.3 eV at its one k-point. The others are averaged in, and the mean is unsound if they are the majority.", "By our own rule, a cell is partly crystallised if its cations' strongest Bragg peak is over half a perfect crystal's. Glassy ones have 0.15 to 0.4 of it, and some lie between.", "The hybrid's gaps of these glasses can miss those of real films by about 2 eV either way. Silica's is 9.9 eV against a measured 8.9 (Afanas'ev and Stesmans, 2000).", "The quick quench leaves defects in some films, such as molecules of water, or silicon with under four anions."], "this_stack": {"electron_barrier_ev": -0.249, "hole_barrier_ev": 5.011, "r2scan_gap_at_one_k_point_ev": 1.297}, "mean_of_all_stacks": {"electron_barrier_ev": 0.016, "hole_barrier_ev": 4.746, "percent_with_a_gap": 100.0}, "partly_crystallised": false, "strongest_bragg_peak_of_the_cations": 0.182, "closest_pair_across_without_hydrogen": {"atoms": "Se–O", "angstrom": 3.12}, "hydrogens_on_no_anion": 0, "quench_ps": 15.0, "structure_from_learned_potential": {"lattice_angstrom": [[11.424, 0.0, 0.0], [-5.712, 9.894, 0.0], [0.0, 0.0, 28.606]], "sites_fractional": [["W", 0.1533, 0.6525, 0.0628], ["Se", 0.8196, 0.3179, 0.0049], ["Se", 0.8212, 0.3201, 0.1203], ["W", 0.3194, 0.9854, 0.0627], ["Se", 0.9867, 0.6527, 0.0046], ["Se", 0.9853, 0.6512, 0.1204], ["W", 0.1535, 0.1525, 0.0627], ["Se", 0.8197, 0.8198, 0.0047], ["Se", 0.8192, 0.8189, 0.1211], ["W", 0.3201, 0.4862, 0.0628], ["Se", 0.9867, 0.1518, 0.0048], ["Se", 0.9874, 0.1525, 0.1206], ["W", 0.4854, 0.8184, 0.0632], ["Se", 0.1537, 0.486, 0.0046], ["Se", 0.1532, 0.4862, 0.121], ["W", 0.4865, 0.3194, 0.0627], ["Se", 0.1519, 0.9846, 0.0051], ["Se", 0.1528, 0.9853, 0.1209], ["W", 0.6528, 0.6526, 0.0628], ["Se", 0.3201, 0.3192, 0.0046], ["Se", 0.32, 0.3193, 0.1208], ["W", 0.8195, 0.9856, 0.063], ["Se", 0.4865, 0.6529, 0.0046], ["Se", 0.4864, 0.6523, 0.1212], ["W", 0.652, 0.1518, 0.0632], ["Se", 0.3199, 0.8192, 0.0046], ["Se", 0.3188, 0.8191, 0.1211], ["W", 0.8193, 0.4862, 0.0624], ["Se", 0.4865, 0.1524, 0.0048], ["Se", 0.4853, 0.1522, 0.1207], ["W", 0.9854, 0.8184, 0.063], ["Se", 0.6527, 0.4859, 0.0044], ["Se", 0.6533, 0.4859, 0.1207], ["W", 0.9881, 0.3191, 0.0627], ["Se", 0.6518, 0.9854, 0.0057], ["Se", 0.6526, 0.9855, 0.1211], ["O", 0.8672, 0.9518, 0.3927], ["O", 0.3371, 0.2679, 0.5803], ["Ge", 0.1762, 0.3926, 0.3881], ["O", 0.6474, 0.7193, 0.4951], ["Ge", 0.0306, 0.0876, 0.3891], ["O", 0.217, 0.1396, 0.7367], ["O", 0.4183, 0.6064, 0.7008], ["O", 0.4994, 0.4999, 0.4371], ["O", 0.9323, 0.223, 0.575], ["Ge", 0.7133, 0.5555, 0.7548], ["O", 0.4785, 0.0245, 0.3473], ["O", 0.6544, 0.7812, 0.6538], ["O", 0.3768, 0.5429, 0.5249], ["Ge", 0.372, 0.9391, 0.395], ["Ge", 0.3954, 0.6979, 0.5431], ["O", 0.7224, 0.2095, 0.3026], ["Ge", 0.8276, 0.5639, 0.5658], ["O", 0.9444, 0.2036, 0.8379], ["O", 0.5097, 0.8471, 0.5178], ["Ge", 0.7762, 0.6493, 0.3085], ["Ge", 0.8898, 0.6095, 0.4007], ["Ge", 0.7382, 0.858, 0.3535], ["O", 0.8279, 0.3307, 0.653], ["O", 0.133, 0.496, 0.3571], ["O", 0.0932, 0.1207, 0.5481], ["O", 0.7946, 0.5378, 0.6283], ["O", 0.222, 0.449, 0.446], ["O", 0.901, 0.2327, 0.7402], ["Zr", 0.8015, 0.2861, 0.2433], ["Ge", 0.3656, 0.916, 0.6418], ["Ge", 0.1907, 0.0834, 0.8625], ["O", 0.5155, 0.2099, 0.5207], ["O", 0.1963, 0.7888, 0.6298], ["O", 0.4266, 0.4012, 0.7539], ["Ge", 0.1337, 0.6821, 0.581], ["O", 0.7555, 0.7899, 0.3004], ["Ge", 0.8887, 0.0473, 0.8647], ["O", 0.8591, 0.7716, 0.6714], ["O", 0.9264, 0.8764, 0.5025], ["O", 0.6778, 0.6819, 0.7699], ["O", 0.8378, 0.1526, 0.2134], ["O", 0.7674, 0.9182, 0.829], ["O", 0.9724, 0.4621, 0.2486], ["Ge", 0.3568, 0.4491, 0.4747], ["O", 0.2079, 0.9679, 0.8259], ["O", 0.5535, 0.2922, 0.6351], ["Ge", 0.6954, 0.314, 0.5214], ["O", 0.8878, 0.7121, 0.356], ["Ge", 0.9396, 0.3623, 0.6061], ["O", 0.4498, 0.9845, 0.5911], ["O", 0.7816, 0.7061, 0.5786], ["O", 0.2768, 0.0191, 0.5237], ["O", 0.7876, 0.6189, 0.4442], ["O", 0.239, 0.9684, 0.3812], ["O", 0.9444, 0.838, 0.8054], ["Ge", 0.0943, 0.8481, 0.7861], ["O", 0.3604, 0.0325, 0.6806], ["O", 0.4369, 0.984, 0.4498], ["O", 0.6849, 0.4678, 0.5315], ["O", 0.6728, 0.9526, 0.33], ["O", 0.9954, 0.6808, 0.5539], ["Ge", 0.6198, 0.2719, 0.7777], ["O", 0.3197, 0.7675, 0.3834], ["Ge", 0.3486, 0.191, 0.5275], ["Zr", 0.4762, 0.371, 0.3617], ["O", 0.6578, 0.5088, 0.6958], ["O", 0.051, 0.3204, 0.6498], ["O", 0.6569, 0.4321, 0.7986], ["O", 0.6771, 0.136, 0.529], ["Ge", 0.1547, 0.6541, 0.3681], ["O", 0.8303, 0.9491, 0.7345], ["Ge", 0.6551, 0.6539, 0.4413], ["O", 0.0875, 0.5181, 0.5985], ["O", 0.1788, 0.3756, 0.7371], ["O", 0.2167, 0.9502, 0.2814], ["O", 0.9441, 0.4355, 0.8077], ["O", 0.8955, 0.1065, 0.486], ["Ge", 0.3386, 0.2374, 0.7779], ["Ge", 0.0008, 0.5641, 0.7662], ["Ge", 0.0354, 0.3585, 0.7082], ["O", 0.3948, 0.6714, 0.6039], ["Zr", 0.4469, 0.989, 0.5203], ["Zr", 0.0891, 0.1689, 0.6151], ["O", 0.2579, 0.2341, 0.8299], ["O", 0.858, 0.6229, 0.2619], ["Ge", 0.0146, 0.6256, 0.262], ["Ge", 0.7144, 0.6426, 0.6416], ["O", 0.3112, 0.3855, 0.3646], ["O", 0.1093, 0.8704, 0.7258], ["Ge", 0.4773, 0.727, 0.6566], ["O", 0.6302, 0.7253, 0.3908], ["O", 0.6565, 0.3018, 0.2117], ["O", 0.1084, 0.6942, 0.3138], ["O", 0.2578, 0.7316, 0.537], ["Ge", 0.4522, 0.3636, 0.6237], ["O", 0.8378, 0.397, 0.5627], ["O", 0.0298, 0.0389, 0.8837], ["Ge", 0.0155, 0.0522, 0.4943], ["O", 0.7583, 0.9398, 0.5618], ["Ge", 0.8073, 0.8456, 0.7826], ["O", 0.4745, 0.0265, 0.8776], ["Ge", 0.6509, 0.0866, 0.3456], ["O", 0.3213, 0.2849, 0.4856], ["Ge", 0.3356, 0.435, 0.7115], ["Ge", 0.8073, 0.0995, 0.5368], ["O", 0.8849, 0.6121, 0.7479], ["Ge", 0.2446, 0.0556, 0.3296], ["O", 0.1031, 0.0755, 0.3373], ["O", 0.7816, 0.3518, 0.4683], ["Ge", 0.7062, 0.3796, 0.6669], ["Ge", 0.208, 0.0212, 0.6956], ["O", 0.1059, 0.0847, 0.4425], ["O", 0.3138, 0.3364, 0.6606], ["O", 0.117, 0.7343, 0.2177], ["Ge", 0.7134, 0.308, 0.4126], ["O", 0.7954, 0.0331, 0.9149], ["O", 0.6842, 0.2988, 0.7217], ["O", 0.7227, 0.1642, 0.3985], ["O", 0.3864, 0.2125, 0.3206], ["O", 0.0496, 0.5183, 0.7146], ["O", 0.9054, 0.0447, 0.6421], ["O", 0.4468, 0.1705, 0.7852], ["O", 0.1389, 0.0478, 0.646], ["O", 0.2915, 0.1057, 0.911], ["O", 0.6963, 0.1946, 0.8087], ["O", 0.0572, 0.6631, 0.4144], ["O", 0.5477, 0.5386, 0.6184], ["O", 0.0261, 0.2377, 0.3858], ["O", 0.1182, 0.7097, 0.7958], ["Ge", 0.8251, 0.9047, 0.676], ["O", 0.8248, 0.4465, 0.3775], ["Ge", 0.7776, 0.8134, 0.5344], ["O", 0.5558, 0.2929, 0.4053], ["O", 0.6233, 0.5064, 0.322], ["O", 0.4553, 0.8578, 0.6765], ["Ge", 0.8718, 0.2618, 0.7979], ["H", 0.1588, 0.8273, 0.2285], ["H", 0.5814, 0.301, 0.2272], ["H", 0.8402, 0.074, 0.2237], ["H", 0.1906, 0.8625, 0.2957], ["H", 0.4061, 0.9697, 0.8552], ["H", 0.7011, 0.9921, 0.9066], ["H", 0.5506, 0.0863, 0.8581], ["H", 0.3652, 0.0898, 0.9019]]}, "structure_after_r2scan": {"lattice_angstrom": [[11.424, 0.0, 0.0], [-5.712, 9.894, 0.0], [0.0, 0.0, 28.606]], "sites_fractional": [["W", 0.1278, 0.6071, 0.0664], ["Se", 0.795, 0.2738, 0.0083], ["Se", 0.7964, 0.2756, 0.1242], ["W", 0.2946, 0.9403, 0.0662], ["Se", 0.9613, 0.6075, 0.0079], ["Se", 0.9599, 0.606, 0.1245], ["W", 0.1287, 0.1068, 0.0664], ["Se", 0.7954, 0.7746, 0.0079], ["Se", 0.7944, 0.7737, 0.1248], ["W", 0.2947, 0.4407, 0.0664], ["Se", 0.9629, 0.1077, 0.0081], ["Se", 0.9627, 0.1072, 0.1248], ["W", 0.4611, 0.7737, 0.0662], ["Se", 0.1283, 0.4407, 0.008], ["Se", 0.1285, 0.4411, 0.125], ["W", 0.4615, 0.2742, 0.0663], ["Se", 0.1273, 0.9395, 0.0081], ["Se", 0.1283, 0.9401, 0.1249], ["W", 0.6279, 0.6076, 0.066], ["Se", 0.2946, 0.2742, 0.008], ["Se", 0.295, 0.274, 0.1248], ["W", 0.7955, 0.9411, 0.0664], ["Se", 0.4608, 0.607, 0.0078], ["Se", 0.4617, 0.6075, 0.1246], ["W", 0.6278, 0.1073, 0.0667], ["Se", 0.2943, 0.7736, 0.0078], ["Se", 0.295, 0.7737, 0.1246], ["W", 0.7939, 0.4411, 0.0661], ["Se", 0.4617, 0.1074, 0.0081], ["Se", 0.4605, 0.1069, 0.1247], ["W", 0.9612, 0.7736, 0.0665], ["Se", 0.6275, 0.4406, 0.0075], ["Se", 0.6277, 0.4418, 0.1244], ["W", 0.9627, 0.2741, 0.0664], ["Se", 0.6282, 0.9409, 0.0082], ["Se", 0.6279, 0.9402, 0.1247], ["O", 0.8746, 0.9577, 0.3914], ["O", 0.3459, 0.2858, 0.5792], ["Ge", 0.1757, 0.3981, 0.388], ["O", 0.6526, 0.7335, 0.4941], ["Ge", 0.0361, 0.0957, 0.3868], ["O", 0.2298, 0.1582, 0.7373], ["O", 0.4311, 0.6194, 0.7005], ["O", 0.5034, 0.5146, 0.4364], ["O", 0.9376, 0.2364, 0.5733], ["Ge", 0.7239, 0.5653, 0.7521], ["O", 0.482, 0.0265, 0.3476], ["O", 0.6607, 0.7972, 0.6528], ["O", 0.38, 0.5571, 0.5235], ["Ge", 0.3746, 0.9449, 0.3949], ["Ge", 0.4043, 0.7133, 0.5425], ["O", 0.7193, 0.2263, 0.3034], ["Ge", 0.8366, 0.5811, 0.5642], ["O", 0.9585, 0.2052, 0.8267], ["O", 0.521, 0.864, 0.5187], ["Ge", 0.7766, 0.6564, 0.3075], ["Ge", 0.8905, 0.6199, 0.3994], ["Ge", 0.7438, 0.8695, 0.3518], ["O", 0.8446, 0.3536, 0.6515], ["O", 0.1379, 0.5036, 0.3565], ["O", 0.1, 0.1334, 0.5461], ["O", 0.8054, 0.5559, 0.6266], ["O", 0.2212, 0.4562, 0.4461], ["O", 0.9133, 0.2495, 0.7326], ["Zr", 0.7957, 0.2824, 0.2409], ["Ge", 0.3728, 0.9312, 0.6413], ["Ge", 0.192, 0.091, 0.8636], ["O", 0.523, 0.2258, 0.5196], ["O", 0.2035, 0.8058, 0.6281], ["O", 0.4381, 0.4151, 0.7571], ["Ge", 0.1426, 0.7, 0.5793], ["O", 0.7546, 0.7961, 0.2993], ["Ge", 0.8911, 0.0617, 0.8622], ["O", 0.8647, 0.7865, 0.6706], ["O", 0.9325, 0.8903, 0.5006], ["O", 0.685, 0.6892, 0.7675], ["O", 0.8318, 0.1397, 0.2238], ["O", 0.7697, 0.9201, 0.8304], ["O", 0.9665, 0.4603, 0.2487], ["Ge", 0.3604, 0.4624, 0.4734], ["O", 0.2122, 0.9855, 0.8225], ["O", 0.5693, 0.3099, 0.6291], ["Ge", 0.7029, 0.3303, 0.52], ["O", 0.8886, 0.7229, 0.3551], ["Ge", 0.9505, 0.3801, 0.6032], ["O", 0.4605, 0.0007, 0.5912], ["O", 0.7906, 0.7227, 0.5771], ["O", 0.2856, 0.0346, 0.5246], ["O", 0.79, 0.6314, 0.4433], ["O", 0.2439, 0.9775, 0.3812], ["O", 0.9435, 0.8332, 0.8036], ["Ge", 0.1003, 0.8613, 0.7845], ["O", 0.3676, 0.0479, 0.68], ["O", 0.4384, 0.9905, 0.4501], ["O", 0.6936, 0.4845, 0.5302], ["O", 0.6884, 0.972, 0.3283], ["O", 0.0044, 0.6989, 0.5525], ["Ge", 0.6298, 0.2796, 0.7744], ["O", 0.3183, 0.7725, 0.3841], ["Ge", 0.3562, 0.2069, 0.5269], ["Zr", 0.4778, 0.3759, 0.3617], ["O", 0.6628, 0.5191, 0.6932], ["O", 0.0672, 0.339, 0.6455], ["O", 0.6742, 0.4419, 0.7954], ["O", 0.684, 0.1513, 0.5278], ["Ge", 0.154, 0.66, 0.367], ["O", 0.8352, 0.9593, 0.7357], ["Ge", 0.6593, 0.6687, 0.4397], ["O", 0.0985, 0.5354, 0.5952], ["O", 0.1918, 0.3879, 0.7346], ["O", 0.2255, 0.9575, 0.2804], ["O", 0.9594, 0.4458, 0.802], ["O", 0.9022, 0.1207, 0.4841], ["Ge", 0.3493, 0.249, 0.7803], ["Ge", 0.0136, 0.5772, 0.7615], ["Ge", 0.054, 0.3776, 0.7042], ["O", 0.4016, 0.6846, 0.6032], ["Zr", 0.455, 0.0044, 0.5201], ["Zr", 0.09, 0.1789, 0.6131], ["O", 0.2716, 0.2464, 0.8328], ["O", 0.8565, 0.6262, 0.2617], ["Ge", 0.0112, 0.6245, 0.261], ["Ge", 0.7231, 0.6576, 0.64], ["O", 0.3094, 0.3837, 0.3673], ["O", 0.1126, 0.8882, 0.7242], ["Ge", 0.483, 0.7396, 0.6563], ["O", 0.6324, 0.7425, 0.3906], ["O", 0.6405, 0.2862, 0.2139], ["O", 0.1056, 0.6975, 0.3132], ["O", 0.2687, 0.7506, 0.5361], ["Ge", 0.4647, 0.3796, 0.6221], ["O", 0.8468, 0.4138, 0.5608], ["O", 0.028, 0.046, 0.8809], ["Ge", 0.0222, 0.066, 0.4921], ["O", 0.7692, 0.9564, 0.5607], ["Ge", 0.8107, 0.8521, 0.7833], ["O", 0.4837, 0.0615, 0.8819], ["Ge", 0.6561, 0.0991, 0.3442], ["O", 0.3275, 0.299, 0.4848], ["Ge", 0.3529, 0.4483, 0.7126], ["Ge", 0.8135, 0.1137, 0.5347], ["O", 0.8912, 0.6115, 0.7395], ["Ge", 0.2505, 0.0614, 0.3285], ["O", 0.1102, 0.0838, 0.3357], ["O", 0.7875, 0.3659, 0.4668], ["Ge", 0.7164, 0.3943, 0.6643], ["Ge", 0.217, 0.0403, 0.6956], ["O", 0.1134, 0.0977, 0.4407], ["O", 0.3354, 0.3502, 0.6625], ["O", 0.1148, 0.7328, 0.2173], ["Ge", 0.7164, 0.3178, 0.4114], ["O", 0.8019, 0.0893, 0.9058], ["O", 0.6779, 0.2989, 0.7163], ["O", 0.7243, 0.1731, 0.3985], ["O", 0.3929, 0.2186, 0.3202], ["O", 0.0751, 0.5398, 0.711], ["O", 0.9102, 0.0589, 0.6429], ["O", 0.4577, 0.1815, 0.7846], ["O", 0.1487, 0.0678, 0.6458], ["O", 0.2769, 0.0954, 0.9139], ["O", 0.7105, 0.2029, 0.8024], ["O", 0.0566, 0.669, 0.4136], ["O", 0.5574, 0.555, 0.6161], ["O", 0.0261, 0.2432, 0.3847], ["O", 0.1244, 0.7228, 0.7922], ["Ge", 0.829, 0.9182, 0.6767], ["O", 0.824, 0.4568, 0.3761], ["Ge", 0.7842, 0.8281, 0.5327], ["O", 0.5569, 0.3005, 0.4066], ["O", 0.6242, 0.5174, 0.3244], ["O", 0.4568, 0.8675, 0.6764], ["Ge", 0.8845, 0.2719, 0.7911], ["H", 0.1544, 0.8272, 0.226], ["H", 0.5538, 0.2633, 0.2267], ["H", 0.8006, 0.0449, 0.2215], ["H", 0.1983, 0.8683, 0.2936], ["H", 0.4588, 0.0261, 0.8506], ["H", 0.7598, 0.0192, 0.9293], ["H", 0.5814, 0.1079, 0.8824], ["H", 0.3583, 0.0908, 0.9062]]}, "definitions": "The barrier for holes is the channel's valence edge less the insulator's, and that for electrons is the insulator's conduction edge less the channel's. By our own rule, the glass's valence edge passes over one filled level for every 20 anions, which in oxides usually puts it 0.2 to 0.7 eV under the highest, and with nitrogen can put it further. Its conduction edge passes over up to as many empty levels that are spread over fewer than ten atoms.", "run_times": ["r²SCAN and HSE06 on the channel in our DFT code, 2 runs (3 to 12 atoms): 24 to 45 s each on 16 vCPUs (AMD EPYC, Intel Xeon).", "melt, quench and vibrations of the glass with PET-MAD, 6 runs (114 atoms): 2,086 to 2,244 s each on 4 vCPUs (AMD EPYC).", "r²SCAN relaxation of the glass in our DFT code, 6 runs (114 atoms): 181 to 609 s each on 16 vCPUs (AMD EPYC, Intel Xeon).", "levels of the glass in our DFT code, once with HSE06 and twice with dielectric-dependent PBE0, 6 runs (114 atoms): 412 to 1,887 s each on 16 vCPUs (AMD EPYC, Intel Xeon).", "melt and quench of the film with PET-MAD, 16 runs (144 atoms): 1,118 to 3,330 s each on 4 vCPUs (AMD EPYC, Intel Xeon).", "relaxation of the sheet on the film with PET-MAD and D3, 16 runs (180 atoms): 287 to 1,591 s each on 4 vCPUs (AMD EPYC, Intel Xeon).", "r²SCAN+rVV10 relaxation of the stack in our DFT code, 16 runs (180 atoms): 99 to 253 s each on 16 vCPUs (AMD EPYC, Intel Xeon)."]}